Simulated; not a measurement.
{"formula": "Ba5Pt2GaO11", "space_group": "Pnma", "property": "relaxed structure and formation energy", "method": {"name": "r²SCAN", "program": "our DFT code", "known_error": "On oxides and halides in our tests, it missed measured formation enthalpies by 0.07 eV per atom and volumes by 1% on average. Its competing phases and elements may have used any of our builds. Put on one zero, their energies agreed within 0.13 meV per atom in nine of ten, but about one magnetic run in fifty ended in another state."}, "notes": ["A learned potential took the relaxation's first steps, and DFT finished it. No distortion of lower symmetry was looked for, except any that an order of spins or orbitals brings, so the crystal may be unstable against one.", "The values with spin–orbit coupling rest on a further run, with no atom moved and the spins started along c. All the others leave it out. In our tests on six compounds, our DFT code and VASP differed by 0.01 eV per atom on average in the coupling's effect on the formation energy.", "The hull is built from a list of measured and predicted phases of these elements, in the same method. Most of those were relaxed by a learned potential and then loosely by DFT, which in a few left the potential's cell as it was.", "In our tests the cohesive energies of 22 transition metals missed by 0.4 eV per atom on average, and a compound carries its elements' errors in proportion.", "The states at the Fermi level are averaged over about 0.1 eV.", "A label such as Ba1 counts that element's sites, in the structure's order.", "The formation energy is relative to bcc Ba, fcc Pt, α-Ga and O₂ molecules.", "Our list of phases has no other structure of this formula, so none was compared.", "Without a U, r²SCAN can turn an insulating oxide or halide with moments into a metal.", "r²SCAN can give a metal moments that are too large, or that the real one lacks, and can choose the wrong order."], "caution": "Some of these results are doubtful; see the notes after them.", "values": {"formation_energy_eV_per_atom": -2.149, "energy_above_hull_meV_per_atom": 1, "cohesive_energy_eV_per_atom": 5.08, "band_gap_eV": 0.0, "states_at_fermi_level_per_eV_per_atom": 0.37, "unenhanced_sommerfeld_coefficient_mJ_per_K2_per_mol_of_atoms": 0.86, "density_g_per_cm3": 7.1, "volume_Å3_per_atom": 16.27, "magnetic_order": "ferromagnetic", "kind_of_order_is_decided_in_this_method": false, "net_moment_μB_per_formula_unit": 1.0, "formation_energy_with_spin_orbit_eV_per_atom": -2.166, "band_gap_with_spin_orbit_eV": 0.0, "states_at_fermi_level_with_spin_orbit_per_eV_per_atom": 0.36, "dimensions_of_bonding": 3, "is_polar": false, "nearest_neighbours_Å": {"Ga–O": 1.8, "Pt–O": 1.95, "Ba–O": 2.48}, "neighbours": {"Ba1": "11 O at 2.77 to 3.09 Å", "Ba2": "10 O at 2.83 to 3.14 Å [1 more O at 3.72 Å]", "Ba3": "9 O at 2.48 to 3.26 Å", "Ba4": "8 O (6 at 2.51 to 2.83 and 2 at 3.18 Å) [1 more O at 3.74 Å]", "Ba5": "9 O at 2.64 to 2.92 Å", "Pt1 and Pt2": "6 O at 1.95 to 2.09 Å [PtO₆ octahedron, angles 78 to 96°]", "Ga": "4 O (1 at 1.80, 1 at 1.81 and 2 at 1.84 Å) [GaO₄ tetrahedron, angles 108 to 115°]", "O1": "1 Pt at 1.97 Å and 4 Ba (1 at 2.76, 1 at 2.88 and 2 at 2.92 Å)", "O2": "1 Ga at 1.81 Å and 4 Ba (1 at 2.48, 1 at 2.72 and 2 at 3.18 Å)", "O3": "1 Ga at 1.80 Å and 4 Ba (1 at 2.51, 1 at 2.86 and 2 at 2.91 Å)", "O4 and O7": "1 Pt at 1.95 to 1.98 Å and 5 Ba at 2.60 to 3.26 Å", "O5 and O6": "2 Pt at 2.02 to 2.09 Å (84° apart) and 4 Ba at 2.77 to 2.97 Å", "O8": "1 Ga at 1.84 Å, 1 Pt at 2.01 Å (Ga–O–Pt 167°) and 4 Ba at 2.76 to 3.14 Å"}, "shortest_distances_of_other_pairs_Å": {"Pt–Pt": 2.75, "Ba–Ga": 3.32, "Ba–Pt": 3.38, "Ba–Ba": 3.78, "Pt–Ga": 3.82}, "lowest_mixture_of_other_formulas": [{"formula": "Ba5Pt2O9", "space_group": "P321", "share_of_atoms": 0.491, "formation_energy_eV_per_atom": -2.183, "structure_is_from": "the Materials Project"}, {"formula": "BaPtO3", "space_group": "P6_3cm", "share_of_atoms": 0.219, "formation_energy_eV_per_atom": -1.738, "structure_is_by_analogy": true}, {"formula": "Ba3Ga4O9", "space_group": "P-1", "share_of_atoms": 0.21, "formation_energy_eV_per_atom": -2.528, "structure_is_from": "the Materials Project"}, {"formula": "BaO2", "space_group": "I4/mmm", "share_of_atoms": 0.079, "formation_energy_eV_per_atom": -2.087, "structure_is_from": "the Materials Project"}], "energy_above_that_mixture_meV_per_atom": 1}, "structure": {"cell": {"a": 19.091, "b": 5.807, "c": 11.153}, "sites": [["Ba", "4c", 0.0278, 0.25, 0.1037], ["Ba", "4c", 0.0685, 0.25, 0.4743], ["Ba", "4c", 0.2464, 0.25, 0.8767], ["Ba", "4c", 0.3292, 0.25, 0.5514], ["Ba", "4c", 0.3636, 0.25, 0.1945], ["Pt", "4c", 0.0672, 0.25, 0.795], ["Pt", "4c", 0.434, 0.25, 0.7987], ["Ga", "4c", 0.1923, 0.25, 0.2445], ["O", "4c", 0.1507, 0.25, 0.6907], ["O", "4c", 0.2327, 0.25, 0.0981], ["O", "4c", 0.2531, 0.25, 0.3676], ["O", "4c", 0.4082, 0.25, 0.9708], ["O", "4c", 0.4711, 0.25, 0.6245], ["O", "8d", 0.0135, 0.0237, 0.6823], ["O", "8d", 0.1014, 0.0151, 0.9053], ["O", "8d", 0.1374, 0.5094, 0.2568]], "relaxed_in": "r²SCAN", "before_relaxation": {"source": "a guess, made by putting other elements into another crystal's structure, and relaxing or resizing it with learned potentials", "space_group": "Pnma", "cell": {"a": 19.102, "b": 5.822, "c": 11.209}, "sites": [["Ba", "4c", 0.0268, 0.25, 0.1037], ["Ba", "4c", 0.0691, 0.25, 0.4774], ["Ba", "4c", 0.2433, 0.25, 0.8747], ["Ba", "4c", 0.3288, 0.25, 0.5471], ["Ba", "4c", 0.3636, 0.25, 0.192], ["Pt", "4c", 0.0665, 0.25, 0.7926], ["Pt", "4c", 0.4333, 0.25, 0.7952], ["Ga", "4c", 0.1917, 0.25, 0.2434], ["O", "4c", 0.151, 0.25, 0.6885], ["O", "4c", 0.2319, 0.25, 0.0975], ["O", "4c", 0.2506, 0.25, 0.3682], ["O", "4c", 0.4064, 0.25, 0.9655], ["O", "4c", 0.4716, 0.25, 0.6224], ["O", "8d", 0.0116, 0.0243, 0.6807], ["O", "8d", 0.103, 0.0134, 0.8992], ["O", "8d", 0.1371, 0.5109, 0.2501]]}}, "notes_on_the_results": {"notes": ["Through its 8 to 11 O, each Ba shares faces with 4 to 7 Ba and 1 to 5 Pt, edges with 1 to 5 Ba and 1 to 2 Ga, and corners with 6 to 10 Ba, 0 to 3 Pt and 0 to 1 Ga. Through its 6 O, Pt1 shares faces with 7 Ba and 1 Pt, and corners with 5 Ba. Through its 6 O, Pt2 shares faces with 7 Ba and 1 Pt, and corners with 4 Ba and 2 Ga. Through its 4 O, Ga shares edges with 7 Ba, and corners with 2 Ba and 2 Pt.", "The relaxed crystal is itself among the listed phases, one built by analogy with a form of Ba₅GaRu₂O₁₁.", "The magnetic order is undecided, since the lowest states are too close to rank with confidence.", "Its Fermi level lies about 0.1 eV below a gap of about 2.2 eV, with 4 holes between them for every 76 atoms.", "Spin–orbit coupling takes its largest spin moment from 0.23 to 0.07 μB."]}, "run_times": {"relaxation_and_ground_state": ["The learned potential PET-MAD, first guess at the structure, which DFT may not use (76 atoms): 32 s on 4 vCPUs (AMD EPYC).", "Our DFT code, r²SCAN single point, 14 runs: from 21 s (76 atoms, 16 k-points, light settings) to 5.1 min (76 atoms, 72 k-points, spin-polarised) on 16 vCPUs (Intel Xeon), summing to 27 min.", "Our DFT code, r²SCAN relaxation (76 atoms, 36 k-points, spin-polarised, 7 steps): 5.0 min on 16 vCPUs (Intel Xeon).", "Our DFT code, r²SCAN single point with band energies, 2 runs (76 atoms, 72 k-points, spin-polarised): 3.5 min (bands at 17 k-points) and 11 min (bands at 72 k-points) on 16 vCPUs (Intel Xeon).", "Our DFT code, r²SCAN single point with density of states (76 atoms, 20 k-points, 160-point k-mesh for the density of states, spin-polarised): 3.0 min on 16 vCPUs (Intel Xeon).", "Our DFT code, r²SCAN+SOC single point with density of states (76 atoms, 20 k-points, 160-point k-mesh for the density of states): 3.6 h on 16 vCPUs (Intel Xeon).", "Together these used 72 vCPU-hours."]}}